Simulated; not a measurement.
{"formula": "CaPdGe", "space_group": "Pnma", "property": "orbital make-up of the electronic states", "method": {"name": "r²SCAN, with Löwdin's projections of the states", "program": "our DFT code", "known_error": "In our tests on 61 crystals, our DFT code and VASP agreed within 0.05 eV on a centre and 1 point on a share nine times in ten, but another choice of orbitals often changes a share by 10 to 60% of itself, and typically moves a centre by 0.1 eV, or by 0.3 for an early metal's d and 0.7 for a metal's p."}, "notes": ["Our DFT code projects the states on free atoms' orbitals, made orthogonal by Löwdin's method, and our own script averages over energy, so counts and shares are approximate.", "A shell's centre is the mean energy of the middle 80% of its filled states, over all its element's atoms, and its marks are the means around their 10% and 90% points. Its count includes its share of the bonds, so a formally empty shell has one too.", "Energies are from the Fermi level, and states are counted down to −12 eV, or −17 for Ge 4s and Ge 4p. A shell may have gaps between its marks, so its centre is a mean and needn't be a level. Weight in a distant band can pull a mark far out, and the centre too.", "Densities of states are of both spins, and are converged to about 5%, except beside narrow peaks and in dips. Those at the Fermi level are averaged over about 0.1 eV, so beside a steep edge they take in its tail.", "The rest of the states lies in shells that aren't named, such as most elements' outer s, or in no orbital, as between the atoms. Most metals' empty p shells aren't projected on, so their neighbours' counts and shares take in part of that weight.", "The empty d shell of Ca is projected on for the shares, and not for the counts.", "The d shell of Ca is wide enough to take in part of the neighbours' states, so its weight at the Fermi level can be too high."], "structure": {"cell": {"a": 7.17, "b": 4.45, "c": 7.458}, "sites": [["Ca", "4c", 0.0077, 0.25, 0.1979], ["Pd", "4c", 0.3097, 0.25, 0.9116], ["Ge", "4c", 0.1866, 0.25, 0.5856]], "relaxed_in": "r²SCAN", "starting_structure": "a calculated one from the Open Quantum Materials Database"}, "values": {"filled_shells": {"Pd 4d": {"electrons_per_atom": 9.4, "centre_eV": -3.3, "lower_mark_eV": -4.3, "upper_mark_eV": -1.9}, "Ge 4s": {"electrons_per_atom": 1.6, "centre_eV": -8.57, "lower_mark_eV": -9.6, "upper_mark_eV": -3.5}, "Ge 4p": {"electrons_per_atom": 3.4, "centre_eV": -2.55, "lower_mark_eV": -4.6, "upper_mark_eV": -0.4}}, "states_at_the_fermi_level_per_eV_per_atom": 0.48, "mean_states_per_eV_per_atom_in_ranges_from_the_fermi_level": {"−1.5 to 0 eV": 0.52, "−0.3 to 0 eV": 0.48, "0 to 0.3 eV": 0.47, "0 to 1.5 eV": 0.38}, "shares_at_the_fermi_level_percent": {"Ge 4p": 48, "Ca 3d": 22, "Pd 4d": 18, "Ge 4s": 3, "the rest": 8}, "states_at_the_fermi_level_per_eV_per_atom_of_its_element": {"Ca 3d": 0.33, "Pd 4d": 0.27, "Ge 4s": 0.04, "Ge 4p": 0.7}}, "ground_state": {"method": "r²SCAN", "program": "our DFT code", "energy_above_hull_meV_per_atom": 27, "magnetic_order": "none"}, "notes_on_the_results": {"notes": ["Within 1.5 eV of the Fermi level the density of states, per eV and atom and averaged over about 0.1 eV, is highest (0.70) at −0.70 eV. Within 1.5 eV of the Fermi level it is lowest (0.22) at the upper end of that range.", "The remaining notes are on the crystal's structure and ground state.", "The crystal lies 27 meV per atom above another structure of this formula, one from OQMD in space group Imm2."]}, "run_times": {"this_property": ["Our DFT code, r²SCAN single point with density of states, 2 runs (12 atoms, 200 k-points, 1,215-point k-mesh for the density of states): 55 to 61 s each on 16 vCPUs (Intel Xeon).", "Of these, the runs added for the analysis of the shells (methods run: r²SCAN) used 16 vCPU-minutes.", "Of these, the runs added for the analysis of the Fermi level (methods run: r²SCAN) used 15 vCPU-minutes.", "A calculation may also rest on runs that weren't added for it."]}}